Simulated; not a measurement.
{"formula": "Hf6Co5Ni", "space_group": "Immm", "property": "plasma frequency and Fermi velocity", "method": {"name": "r²SCAN", "program": "The DFT code and BoltzTraP2 26.3.1", "known_error": "In our tests on 28 metals, its plasma frequencies missed the measured ones by 13% in the median and were mostly too high, most of all in the magnets Fe and FeSn, at 1.7 and 2.6 times the measured."}, "notes": ["BoltzTraP2 interpolated the bands from 9786 irreducible k-points. The sums over the Fermi surface are at 300 K, without spin–orbit coupling. The plasma frequency is Drude's, unscreened. All electrons are taken to have one mean free path λ, which isn't calculated. Correlations that make electrons heavier are left out.", "These are the figures of the magnetic order that is given, and can change much with that order.", "The remaining notes are on the crystal's structure and ground state.", "r²SCAN puts the magnetic metals Cr, Fe and Co too low in energy beside many of their compounds, so one that has been made can seem unstable, most of all where that element is among its competing phases.", "r²SCAN can give a metal moments that are too large, or that the real one lacks, and can choose the wrong order."], "structure": {"cell": {"a": 4.483, "b": 6.327, "c": 13.452}, "sites": [["Hf", "4g", 0, 0.2504, 0], ["Hf", "8l", 0, 0.2494, 0.3335], ["Co", "2b", 0, 0.5, 0.5], ["Co", "4i", 0, 0, 0.1656], ["Co", "4j", 0.5, 0, 0.3332], ["Ni", "2c", 0.5, 0.5, 0]], "relaxed_in": "r²SCAN", "starting_structure": "a calculated one from the Alexandria database"}, "values": {"plasma_frequency_eV": 3.64, "rms_fermi_velocity_1e5_m_per_s": 3.95, "resistivity_times_mean_free_path_1e-16_ohm_m2": 16.0, "lowest_plasma_frequency_eV": 3.31, "highest_plasma_frequency_eV": 4.03, "resistivity_times_mean_free_path_along_best_axis_1e-16_ohm_m2": 13.0, "resistivity_times_mean_free_path_along_worst_axis_1e-16_ohm_m2": 20.2, "spin_polarisation_of_current_percent": 54}, "ground_state": {"method": "r²SCAN", "program": "dft", "energy_above_hull_meV_per_atom": 34, "magnetic_order": "ferrimagnetic"}, "notes_on_the_results": {"notes": ["The plasma frequency is 4.03 eV along b, 3.54 along a and 3.31 along c, with a root mean square of 3.64.", "The resistivity times λ is 13.0 × 10⁻¹⁶ Ω m² along b, 16.3 along a and 20.2 along c, with a harmonic mean of 16.0.", "The mean plasma frequency is 3.19 eV for the majority spin and 1.75 eV for the minority spin, which add in squares. In these sums the two spins have 0.31 and 0.21 states per eV and atom, with root-mean-square velocities of 4.46 and 3.00 × 10⁵ m/s. With one relaxation time, the current's spin polarisation is 54%, in favour of the majority spin."]}, "run_times": {"this_property": ["r²SCAN single point with band energies, 42 runs (12 atoms, 576 k-points, spin-polarised): from 48 s (bands at 445 k-points) to 3.8 min (bands at 413 k-points) on 16 vCPUs, summing to 65 min.", "BoltzTraP2, band interpolation and Boltzmann transport, 4 runs (12 atoms): from 5 s (15 bands, 77 irreducible k-points) to 10 s (16 bands, 1,178 irreducible k-points) on 4 vCPUs (Intel Xeon), summing to 29 s.", "BoltzTraP2, band interpolation and Boltzmann transport, 2 runs (12 atoms, 16 bands): 43 s (3,306 irreducible k-points) and 6.3 min (9,786 irreducible k-points) on 32 vCPUs (AMD EPYC).", "Together these used 21 vCPU-hours."]}}